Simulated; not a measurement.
{"formula": "Ca2CuZn", "space_group": "P4/mmm", "property": "orbital make-up of the electronic states", "method": {"name": "r²SCAN, with Löwdin's projections of the states", "program": "our DFT code", "known_error": "In our tests on 61 crystals, our DFT code and VASP agreed within 0.05 eV on a centre and 1 point on a share nine times in ten, but another choice of orbitals often changes a share by 10 to 60% of itself, and typically moves a centre by 0.1 eV, or by 0.3 for an early metal's d and 0.7 for a metal's p."}, "notes": ["Our DFT code projects the states on free atoms' orbitals, made orthogonal by Löwdin's method, and our own script averages over energy, so counts and shares are approximate.", "A shell's centre is the mean energy of the middle 80% of its filled states, over all its element's atoms, and its marks are the means around their 10% and 90% points. Its count includes its share of the bonds, so a formally empty shell has one too.", "In our tests against measurement (in arXiv:1505.05245 and arXiv:2007.11150), r²SCAN put the d states of Zn and Cd 1.6 to 3.2 eV too high.", "Energies are from the Fermi level, and states are counted down to −12 eV, or −17 for Zn 3d. A shell may have gaps between its marks, so its centre is a mean and needn't be a level. Weight in a distant band can pull a mark far out, and the centre too.", "Densities of states are of both spins, and are converged to about 5%, except beside narrow peaks and in dips. Those at the Fermi level are averaged over about 0.1 eV, so beside a steep edge they take in its tail.", "The empty d shell of Ca is projected on for the shares, and not for the counts.", "The d shell of Ca is wide enough to take in part of the neighbours' states, so its weight at the Fermi level can be too high."], "caution": "Some of these results are doubtful; see the notes after them.", "values": {"filled_shells": {"Cu 3d": {"electrons_per_atom": 9.9, "centre_eV": -2.75, "lower_mark_eV": -3.0, "upper_mark_eV": -2.5}, "Zn 3d": {"electrons_per_atom": 10.0, "centre_eV": -7.22, "lower_mark_eV": -7.3, "upper_mark_eV": -7.2}}, "states_at_the_fermi_level_per_eV_per_atom": 0.74, "mean_states_per_eV_per_atom_in_ranges_from_the_fermi_level": {"−1.5 to 0 eV": 0.46, "−0.3 to 0 eV": 0.78, "0 to 0.3 eV": 0.67, "0 to 1.5 eV": 0.54}, "shares_at_the_fermi_level_percent": {"Ca 3d": 51, "Cu 3d": 2, "the rest": 47}, "states_at_the_fermi_level_per_eV_per_atom_of_its_element": {"Ca 3d": 0.76, "Cu 3d": 0.064, "Zn 3d": 0.007}}, "structure": {"cell": {"a": 3.584, "c": 7.225}, "sites": [["Ca", "2g", 0, 0, 0.2428], ["Cu", "1c", 0.5, 0.5, 0], ["Zn", "1d", 0.5, 0.5, 0.5]], "relaxed_in": "r²SCAN", "starting_structure": "a calculated one from the Alexandria database"}, "ground_state": {"method": "r²SCAN", "program": "our DFT code", "energy_above_hull_meV_per_atom": 81, "magnetic_order": "none"}, "notes_on_the_results": {"notes": ["Within 1.5 eV of the Fermi level the density of states, per eV and atom and averaged over about 0.1 eV, is highest (0.80) at −0.15 eV. Within 1.5 eV of the Fermi level it is lowest (0.25) at −1.35 eV.", "The rest of the states lies in shells that aren't named, such as most elements' outer s, or in no orbital, as between the atoms. At the Fermi level it is so large that the named shells are a poor description. Most metals' empty p shells aren't projected on, so their neighbours' counts and shares take in part of that weight.", "The remaining notes are on the crystal's structure and ground state.", "Another structure of this formula, one from OQMD in space group Amm2, lies 76 meV per atom below the crystal."]}, "run_times": {"this_property": ["Our DFT code, r²SCAN single point with density of states, 2 runs (4 atoms, 500 k-points, 2,916-point k-mesh for the density of states): 20 to 27 s each on 4 vCPUs (Intel Xeon).", "Of these, the runs added for the analysis of the shells (methods run: r²SCAN) used 1.8 vCPU-minutes.", "Of these, the runs added for the analysis of the Fermi level (methods run: r²SCAN) used 80 vCPU-seconds.", "A calculation may also rest on runs that weren't added for it."]}}